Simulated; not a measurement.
{"formula": "MnSc2Se4", "space_group": "C2/m", "property": "lattice thermal conductivity", "of": {"temperature_K": 600}, "method": {"name": "the phonons' Boltzmann equation with three-phonon, four-phonon and isotope scattering but none by spins, and wave-like tunnelling between branches, on forces from r²SCAN", "program": "The DFT code, phono3py 4.13 and FourPhonon 1.3, with our own scripts for the force constants", "known_error": "In our test of r²SCAN near 300 K on 7 crystals with such strongly damped phonons, it was typically a factor of 1.4 from the measured value, and mostly too low. None of those was a metal or a magnet, or held hydrogen."}, "notes": ["The crystal is taken as perfectly ordered, and any mixing of its elements on one kind of site, as in a solid solution, would usually lower the conductivity, and greatly if their masses differ widely.", "The conductivity is a mean over directions, for the perfect lattice as it is at 0 K, whether or not that survives to this temperature.", "The force constants were fitted to the forces in 100 randomly displaced supercells, with Born charges found by perturbation theory with PBEsol+U, on the crystal as relaxed in that, with a U of 3.9 eV on Mn.", "The forces are those of the antiferromagnetic state that was calculated, at 0 K. Heat that the spins carry is left out, and so is their scattering of phonons. That scattering would lower the lattice's part, above all where the spins are disordered. In our test at 300 K, MnF₂, MnO and MnTe, and NiO and Fe₂O₃ with a U, came out at 0.7 to 1.4 times their measured conductivities, but Cr₂O₃ at 3.4 times.", "The strongest bonds set the cubic forces' share, which says little of a loosely held atom.", "The carriers' medians are weighted by the heat that each mode carries, and that of the free path needn't be the product of the other two. These medians follow whichever modes still carry the heat, so more scattering can raise them.", "Branches are counted from the lowest at each wavevector.", "The phonons' mesh has 1,530 wavevectors, and a listed mode's share of the heat is that of all its equivalent wavevectors together. The modes nearest Γ also stand for the longer waves that the mesh misses, so their shares, and those of the lowest frequencies, depend on the mesh.", "Tunnelling between branches is in the conductivity, and is left out of the shares of the heat and of the medians.", "An element's sites are numbered in the order in which the structure lists them.", "The heat capacity and the diffusivity too are the vibrations' alone.", "Wavevectors q are in the reciprocal axes of the conventional cell.", "The remaining notes are on the crystal's structure and ground state.", "r²SCAN can choose the wrong magnetic order, or give one to a crystal that really has none."], "caution": "Some of these results are doubtful; see the notes after them.", "values": {"conductivity_W_per_m_K": 1.5, "conductivity_by_axis_W_per_m_K": {"a": 1.1, "b": 1.9, "c": 1.4}, "principal_conductivities_W_per_m_K": [1.1, 1.4, 1.9], "isotopically_pure_conductivity_W_per_m_K": 1.5, "conductivity_in_100_nm_grains_W_per_m_K": 1.3, "conductivity_by_axis_within_one_100_nm_grain_W_per_m_K": {"a": 0.94, "b": 1.7, "c": 1.2}, "frequency_below_which_heat_is_carried_in_100_nm_grains_cm-1": {"50%": 64, "90%": 203}, "percent_of_heat_by_the_lowest_three_branches_in_100_nm_grains": 68, "lattice_thermal_diffusivity_mm2_per_s": 0.84, "isochoric_heat_capacity_MJ_per_m3_K": 1.77, "heat_carriers": {"median_free_path_nm": 6.7, "median_speed_km_per_s": 2.3, "median_lifetime_ps": 2.8, "percent_of_heat_capacity_that_carries_half_the_heat": 1.7}, "frequency_below_which_heat_is_carried_cm-1": {"50%": 56, "90%": 177}, "percent_of_heat_by_frequency_cm-1": {"0 to 25": 18, "25 to 50": 27, "50 to 75": 21, "75 to 100": 11, "100 to 125": 7, "125 to 150": 4, "150 to 175": 2, "175 to 200": 1, "200 to 225": 3, "225 to 250": 3, "over 250": 3}, "percent_of_heat_by_branch": {"1": 19, "2": 29, "3": 25, "4": 3, "5": 3, "6": 3, "7 to 21": 18}, "modes_that_carry_the_most_heat": [{"branch": 3, "at": "q = (1/5, 0, 0)", "equivalent_wavevectors": 2, "frequency_cm-1": 24, "speed_km_per_s": 4.5, "lifetime_ps": 25, "percent_of_heat": 2.3}, {"branch": 2, "at": "q = (1/5, 1/17, 0)", "equivalent_wavevectors": 4, "frequency_cm-1": 20, "speed_km_per_s": 2.7, "lifetime_ps": 37, "percent_of_heat": 2.2}, {"branch": 3, "at": "q = (0, 1/17, 0)", "equivalent_wavevectors": 2, "frequency_cm-1": 25, "speed_km_per_s": 4.8, "lifetime_ps": 20, "percent_of_heat": 2.1}, {"branch": 2, "at": "q = (1/5, 1/17, −1/9)", "equivalent_wavevectors": 4, "frequency_cm-1": 22, "speed_km_per_s": 2.8, "lifetime_ps": 24, "percent_of_heat": 1.6}, {"branch": 3, "at": "q = (0, 0, 1/9)", "equivalent_wavevectors": 2, "frequency_cm-1": 28, "speed_km_per_s": 4.4, "lifetime_ps": 15, "percent_of_heat": 1.5}, {"branch": 3, "at": "q = (1/5, 0, −1/9)", "equivalent_wavevectors": 2, "frequency_cm-1": 28, "speed_km_per_s": 4.6, "lifetime_ps": 14, "percent_of_heat": 1.4}, {"branch": 3, "at": "q = (0, 1/17, 1/9)", "equivalent_wavevectors": 4, "frequency_cm-1": 38, "speed_km_per_s": 4.5, "lifetime_ps": 8.3, "percent_of_heat": 1.4}, {"branch": 3, "at": "q = (1/5, 1/17, −1/9)", "equivalent_wavevectors": 4, "frequency_cm-1": 35, "speed_km_per_s": 4.4, "lifetime_ps": 8.5, "percent_of_heat": 1.4}], "heat_capacity_weighted_anharmonic_linewidth_percent_of_frequency": 4.9, "cubic_forces_at_classical_thermal_displacements_percent_of_harmonic": 27, "four_phonon_percent_of_heat_carrying_phonons_scattering": 14, "tunnelling_percent_of_conductivity": 16}, "structure": {"cell": {"a": 14.194, "b": 3.839, "c": 6.692, "beta": 117.64}, "sites": [["Mn", "2a", 0, 0, 0], ["Sc", "4i", 0.2634, 0, 0.2758], ["Se", "4i", 0.1221, 0, 0.4443], ["Se", "4i", 0.3684, 0, 0.0244]], "relaxed_in": "r²SCAN", "starting_structure": "a calculated one from the Alexandria database"}, "ground_state": {"method": "r²SCAN", "program": "dft", "energy_above_hull_meV_per_atom": 15, "magnetic_order": "antiferromagnetic"}, "notes_on_the_results": {"notes": ["Those differ slightly, which adds to the error of any difference between the runs, and can by itself fail a check.", "The direction of the lowest principal value lies 12° from the normal to b and c.", "The conductivity would be 16% higher without four-phonon scattering, and unchanged in the relaxation-time approximation.", "Our own correction for the longest sound waves, which phono3py's mesh samples poorly, gives 8% of the conductivity.", "The grains' walls are taken to scatter every phonon. The conductivity in grains includes 0.24 W/(m K) of tunnelling, which was calculated again with the walls' scattering added to the modes' widths. The values by axis within one grain include tunnelling.", "Tunnelling isn't calculated again for the mean values without four-phonon scattering and with one isotope of each element, but is held at 0.23 W/(m K).", "By the fitted force constants, the lowest optical mode at Γ is 83 cm⁻¹, moving the atoms mostly along b, with 72% of its kinetic energy on Mn and 19% on Se (17% on Se1); and the lowest mode of the waves that double the cell, at q = (1, 0, 1/2), is 45 cm⁻¹, with 66% of its kinetic energy on Se (40% on Se1 and 26% on Se2), 20% on Sc and 14% on Mn. A mode can be low because its atoms are heavy, so these shares needn't show which atom is held most loosely.", "At 600 K its phonons are strongly damped. Heat then also shifts their frequencies, which is left out, and can change the value by a third or more.", "A separate calculation of its harmonic spectrum, by frozen waves, found no imaginary mode at its own wavevectors.", "The remaining notes are on the crystal's structure and ground state.", "The crystal lies 15 meV per atom above another structure of this formula, one from the Materials Project in space group Fd-3m.", "Without a U, the gap in r²SCAN of a compound with moments on an open d shell can be several times too narrow."]}, "run_times": {"this_property": ["Drawing of randomly displaced supercells: 1 s on 4 vCPUs (Intel Xeon).", "r²SCAN single point, 104 runs (spin-polarised): from 23 s (56 atoms, 5 k-points) to 98 s (70 atoms, 16 k-points) on 16 vCPUs (AMD EPYC), summing to 83 min.", "PBEsol+U single point (14 atoms, 30 k-points, spin-polarised): 10 s on 4 vCPUs (AMD EPYC).", "PBEsol+U single point (14 atoms, 112 k-points, spin-polarised): 12 s on 16 vCPUs (AMD EPYC).", "PBEsol+U relaxation, 2 runs (14 atoms, spin-polarised): 6 s (30 k-points, 6 steps) and 11 s (70 k-points, 2 steps) on 16 vCPUs (AMD EPYC).", "PBEsol+U single point with band energies, 2 runs (14 atoms, 112 k-points, spin-polarised): 12 s (bands at 22 k-points) and 29 s (bands at 128 k-points) on 16 vCPUs (AMD EPYC).", "PBEsol+U DFPT permittivity and Born charges with their ground state (14 atoms, 72 k-points, 144-point k-mesh for the field's response in a reduced basis, spin-polarised): 11 min on 16 vCPUs (AMD EPYC).", "PBEsol+U DFPT permittivity and Born charges with their ground state (14 atoms, 288 k-points, further k-points of its own for the field's response, spin-polarised): 3.0 min on 16 vCPUs (AMD EPYC).", "phono3py and FourPhonon, phonon Boltzmann transport with three-phonon scattering and randomly sampled four-phonon processes, after a fit of force constants to given forces (7 atoms, 1,530 three-phonon q-points): 8.2 min on 16 vCPUs (AMD EPYC).", "Together these used 28 vCPU-hours."]}}